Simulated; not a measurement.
{"formula": "Rb2Nb3Br9", "space_group": "C2/m", "property": "electric field gradients and quadrupole couplings", "method": {"name": "r²SCAN+rVV10", "program": "dft", "known_error": "In our tests on 74 crystals, 83 quadrupole couplings of various elements lay typically 10% from the measured ones, and within 25% four times in five, though small ones can be far off."}, "notes": ["The gradients are for atoms at rest. Vzz is the tensor's principal value of largest size. A coupling is the size of eQVzz/h, for the isotope's tabulated quadrupole moment Q (Stone, IAEA, INDC(NDS)-0833, 2021). A site's number counts its element's sites in the structure's order.", "The remaining notes are on the crystal's structure and ground state.", "The gap of a halide in r²SCAN+rVV10 is typically 25 to 35% too narrow, by our tests."], "caution": "Some of these results are doubtful; see the notes after them.", "values": {"sites": {"Rb": {"Vzz_1e21_V_per_m2": -3.88, "asymmetry": 0.6, "isotope": "87Rb", "quadrupole_coupling_size_MHz": 12.5, "highest_NQR_line_MHz": 6.63}, "Nb1": {"Vzz_1e21_V_per_m2": -8.46, "asymmetry": 0.0, "isotope": "93Nb", "quadrupole_coupling_size_MHz": 65.5, "highest_NQR_line_MHz": 10.9}, "Nb2": {"Vzz_1e21_V_per_m2": -7.39, "asymmetry": 0.38, "isotope": "93Nb", "quadrupole_coupling_size_MHz": 57.2, "highest_NQR_line_MHz": 9.42}, "Br1": {"Vzz_1e21_V_per_m2": -19.5, "asymmetry": 0.92, "Vzz_axis": "at 87° to its shortest bond (to Nb)", "isotope": "79Br", "quadrupole_coupling_size_MHz": 146, "highest_NQR_line_MHz": 82.4}, "Br2": {"Vzz_1e21_V_per_m2": 18.3, "asymmetry": 0.93, "Vzz_axis": "at 34° to its shortest bond (to Nb)", "isotope": "79Br", "quadrupole_coupling_size_MHz": 137, "highest_NQR_line_MHz": 77.6}, "Br3": {"Vzz_1e21_V_per_m2": 25.7, "asymmetry": 0.07, "Vzz_axis": "towards a neighbouring Nb", "isotope": "79Br", "quadrupole_coupling_size_MHz": 192, "highest_NQR_line_MHz": 96.2}, "Br4": {"Vzz_1e21_V_per_m2": -19.6, "asymmetry": 0.79, "Vzz_axis": "at 90° to its shortest bond (to Nb)", "isotope": "79Br", "quadrupole_coupling_size_MHz": 146, "highest_NQR_line_MHz": 80.2}, "Br5": {"Vzz_1e21_V_per_m2": 22.0, "asymmetry": 0.13, "Vzz_axis": "towards a neighbouring Nb", "isotope": "79Br", "quadrupole_coupling_size_MHz": 164, "highest_NQR_line_MHz": 82.2}, "Br6": {"Vzz_1e21_V_per_m2": -18.7, "asymmetry": 0.89, "Vzz_axis": "at 88° to its shortest bond (to Nb)", "isotope": "79Br", "quadrupole_coupling_size_MHz": 140, "highest_NQR_line_MHz": 78.5}}}, "structure": {"cell": {"a": 11.331, "b": 16.462, "c": 10.247, "beta": 118.57}, "sites": [["Rb", "8j", 0.0946, 0.1526, 0.3284], ["Nb", "4i", 0.4022, 0, 0.1303], ["Nb", "8j", 0.1315, 0.4102, 0.1369], ["Br", "4g", 0, 0.2796, 0], ["Br", "4i", 0.1734, 0, 0.6627], ["Br", "4i", 0.2694, 0, 0.2995], ["Br", "8j", 0.0419, 0.3898, 0.3256], ["Br", "8j", 0.1913, 0.212, 0.6801], ["Br", "8j", 0.2209, 0.1113, 0.9928]], "relaxed_in": "r²SCAN+rVV10", "starting_structure": "a calculated one from the Materials Project"}, "ground_state": {"method": "r²SCAN+rVV10", "program": "dft", "energy_above_hull_meV_per_atom": 0, "magnetic_order": "none"}, "notes_on_the_results": {"notes": ["By Löwdin's projections, Br3's p orbital along the axis of Vzz holds 1.72 electrons, and the two across it 1.95 each on average; Br4's p orbital along the axis of Vzz holds 1.86 electrons, and the two across it 1.68 each on average; Br5's p orbital along the axis of Vzz holds 1.74 electrons, and the two across it 1.94 each on average. These counts move charge from anions to cations, so they compare only between sites with like neighbours, and to about 0.03 electron. In our tests such counts followed large changes of a gradient, but not always those of about 10%.", "Where the asymmetry is near 1, Vzz's sign and axis say little."]}, "run_times": {"this_property": ["r²SCAN+rVV10 single point with electric field gradients (28 atoms, 45 k-points): 24 s on 16 vCPUs (Intel Xeon).", "r²SCAN+rVV10 single point (28 atoms, 45 k-points): 14 s on 16 vCPUs (AMD EPYC).", "Together these used 10 vCPU-minutes."]}}